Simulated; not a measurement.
{"formula": "ZnP2O6", "space_group": "C2/c", "property": "point defect", "of": {"defect": "interstitial O"}, "method": {"name": "HSE06 supercell at one k-point, with the atoms held where r²SCAN left them after a search in PBEsol, and corrected for its size", "program": "VASP 6.6.1, with our DFT code for the band gap and the permittivities, and pydefect 0.10.1 for the correction"}, "notes": ["Charges from +2 to −2 were calculated, in a supercell of 72 atoms whose images lie 9.8 Å apart. There, at one mean-value k-point, away from Γ, VASP relaxed 18 defect structures with PBEsol, and then, with r²SCAN, the best at each charge that the defect held. A relaxation stops, often at its first step in the second functional, once it is predicted to gain under 4 meV more in the first or 8 meV in the second, and that gain is counted. One that runs out of steps may have up to 50 meV left. The size correction (after Kumagai and Oba) uses a static permittivity of 5.6 to 7.5 by axis.", "Each charge's spin was chosen at a k-point that splits degenerate levels, and in PBEsol unless another came close there, so a higher one may be the true one. Only its likeliest places were calculated, so a lower one may have been missed. Only the nearest neighbours are listed, so longer bonds may be left out.", "The remaining notes are on the crystal's structure and ground state.", "The gap in r²SCAN is typically 20 to 30% too narrow, by our tests."], "caution": "Some of these results are doubtful; see the notes after them.", "structure": {"cell": {"a": 9.752, "b": 8.874, "c": 4.982, "beta": 108.44}, "sites": [["Zn", "4e", 0, 0.117, 0.25], ["P", "8f", 0.2132, 0.4101, 0.241], ["O", "8f", 0.125, 0.0734, 0.6578], ["O", "8f", 0.148, 0.494, 0.4584], ["O", "8f", 0.1495, 0.2571, 0.191]], "relaxed_in": "r²SCAN", "starting_structure": "a measured one from the Crystallography Open Database"}, "values": {"host_band_gap_eV": 7.08, "stable_charges": [2, 1, 0, -2], "transition_levels": [{"charges": "+2/+1", "above_valence_band_eV": 0.3, "below_conduction_band_eV": 6.78}, {"charges": "+1/0", "above_valence_band_eV": 1.9, "below_conduction_band_eV": 5.18}, {"charges": "0/-2", "above_valence_band_eV": 3.33, "below_conduction_band_eV": 3.75}]}, "ground_state": {"method": "r²SCAN", "program": "our DFT code", "energy_above_hull_meV_per_atom": 0, "magnetic_order": "none"}, "notes_on_the_results": {"notes": ["VASP then ran HSE06 on five of the defect's structures and on the perfect cell, with the atoms held. Those are the states that were stable in r²SCAN or might become so, and the hybrid hasn't tested any other charge. The valence-band top is the perfect cell's highest level, moved by r²SCAN's step from its k-point to the true top, and the gap of 7.1 eV is HSE06's by our DFT code.", "As the Fermi level rises through the gap, the defect's charge goes from +2 to +1, then 0, then −2. (+2/+1) lies 0.30 eV above the valence-band top and 6.78 eV below the conduction-band bottom. (+1/0) lies 1.90 eV above the valence-band top and 5.18 eV below the conduction-band bottom. (0/−2) lies 3.33 eV above the valence-band top and 3.75 eV below the conduction-band bottom. It takes more than one electron at once (negative U), and there the charge −1 lies 0.15 eV higher.", "Counting from the valence-band top, the study from r²SCAN's energies, in the same gap, has (+2/+1) at 0.25 eV; (+1/0) at 1.94 eV; (0/−2) at 3.27 eV.", "At a charge of −2, it has 1 P at 1.49 Å and 1 Zn at 1.97 Å, and one O atom has moved 1.2 Å away from it. At a charge of 0, it has 1 O at 1.53 Å and 1 P at 1.77 Å, and one O atom has moved 0.7 Å away from it. At a charge of +1, with one unpaired electron and 71% of the atoms' spin on one O, it has 1 O at 1.36 Å. At a charge of +2, it has 2 O at 1.44 to 1.53 Å.", "At a charge of +2, HSE06 leaves a force of 1.4 eV/Å, net of any in the perfect cell, on an atom, so that state might gain up to some tenths of an eV by relaxing.", "In the study in r²SCAN, the last hole at a charge of +2 is bound hardly more deeply, if at all, than one that traps itself in the perfect crystal, which gains 0.80 eV with its self-interaction avoided. So it may belong or pass to the host, and that charge may not be stable. HSE06 often makes so wide a gap too narrow, by a few tenths of an eV or, in the widest, by over 2 eV, so levels may lie further from one edge or both than is given, and one just inside the true gap may be missed."], "on_the_method": {"known_error": "This sort of defect wasn't checked systematically, but donors' levels deeper than 0.1 eV were 0.3 eV from measured ones on average, and anion vacancies' 0.5 eV."}}, "run_times": {"this_property": ["Our DFT code, r²SCAN single point (18 atoms, 48 k-points): 9 s on 4 vCPUs (AMD EPYC).", "Our DFT code, HSE06 single point with band energies (18 atoms, 30 k-points, bands at 3 k-points): 57 s on 16 vCPUs (AMD EPYC).", "Our DFT code, r²SCAN single point with band energies (18 atoms, 90 k-points, bands at 4 k-points): 16 s on 4 vCPUs (AMD EPYC).", "Our DFT code, r²SCAN DFPT Γ-point phonons, permittivity and Born charges with their ground state (18 atoms, 48 k-points, further k-points of its own for the field's response): 29 s on 16 vCPUs (AMD EPYC).", "pydefect, finite-size charge corrections, 21 runs: 2 to 3 s each on 4 vCPUs (AMD EPYC), summing to 44 s.", "Its runs, timed or not, include those on the perfect crystal, and the semilocal search for the defect's structures."]}}